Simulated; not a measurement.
{"formula": "YSc4Se5", "space_group": "Immm", "property": "electric field gradients and quadrupole couplings", "method": {"name": "r²SCAN", "program": "dft", "known_error": "In our tests on 74 crystals, 83 quadrupole couplings of various elements lay typically 10% from the measured ones, and within 25% four times in five, though small ones can be far off."}, "notes": ["The gradients are for atoms at rest. Vzz is the tensor's principal value of largest size. A coupling is the size of eQVzz/h, for the isotope's tabulated quadrupole moment Q (Stone, IAEA, INDC(NDS)-0833, 2021). A site's number counts its element's sites in the structure's order."], "caution": "Some of these results are doubtful; see the notes after them.", "values": {"sites": {"Y": {"Vzz_1e21_V_per_m2": -2.59, "asymmetry": 0.19}, "Sc1": {"Vzz_1e21_V_per_m2": 0.74, "asymmetry": 0.11, "Vzz_axis": "along b (towards a neighbouring Se)", "isotope": "45Sc", "quadrupole_coupling_size_MHz": 3.95, "highest_NQR_line_MHz": 0.846}, "Sc2": {"Vzz_1e21_V_per_m2": 0.2, "asymmetry": 0.2, "Vzz_axis": "along b (towards a neighbouring Se)", "isotope": "45Sc", "quadrupole_coupling_size_MHz": 1.06, "highest_NQR_line_MHz": 0.227}, "Se1": {"Vzz_1e21_V_per_m2": -4.44, "asymmetry": 0.12}, "Se2": {"Vzz_1e21_V_per_m2": 1.83, "asymmetry": 0.53}, "Se3": {"Vzz_1e21_V_per_m2": 0.88, "asymmetry": 0.69}}}, "structure": {"cell": {"a": 3.9, "b": 5.542, "c": 19.527}, "sites": [["Y", "2a", 0, 0, 0], ["Sc", "4i", 0, 0, 0.2034], ["Sc", "4i", 0, 0, 0.4001], ["Se", "2d", 0.5, 0, 0.5], ["Se", "4j", 0.5, 0, 0.1063], ["Se", "4j", 0.5, 0, 0.3013]], "relaxed_in": "r²SCAN", "starting_structure": "a calculated one from the Alexandria database"}, "ground_state": {"method": "r²SCAN", "program": "dft", "energy_above_hull_meV_per_atom": 38, "magnetic_order": "none"}, "notes_on_the_results": {"notes": ["At Sc2, a coarser mesh of k-points changes the gradient by 17%.", "At Y, Se1, Se2 and Se3, a coarser mesh of k-points may change the gradient by up to a quarter, or by 0.04 × 10²¹ V/m² where it is small."]}, "run_times": {"this_property": ["r²SCAN single point with electric field gradients, 2 runs (10 atoms): 18 s (960 k-points) and 23 s (1,875 k-points) on 16 vCPUs (AMD EPYC)."]}}